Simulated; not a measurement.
{"formula": "Ca2ScSe3", "space_group": "Fddd", "property": "band gap", "method": {"name": "HSE06, without phonons or spin–orbit coupling", "program": "dft", "known_error": "In our tests HSE06 closed several narrow gaps, of up to 0.3 eV, and an optical one of 0.75 eV. A zero can also be false where the real crystal has a lower symmetry."}, "notes": ["The calculation keeps the crystal's symmetry, so it could miss a gap that needs orbitals or charges to order, or atoms to pair."], "values": {"band_gap_eV": 0.0}, "structure": {"origin_choice": 2, "cell": {"a": 8.15, "b": 11.516, "c": 24.318}, "sites": [["Ca", "16g", 0.125, 0.125, 0.0429], ["Ca", "16g", 0.125, 0.125, 0.3734], ["Sc", "16g", 0.125, 0.125, 0.5414], ["Se", "16e", 0.3899, 0.125, 0.125], ["Se", "32h", 0.1176, 0.3684, 0.711]], "relaxed_in": "r²SCAN", "starting_structure": "a calculated one from the Alexandria database"}, "ground_state": {"method": "r²SCAN", "program": "dft", "energy_above_hull_meV_per_atom": 55, "band_gap_eV": 0.0, "magnetic_order": "none"}, "run_times": {"this_property": ["HSE06 single point with band energies (24 atoms, 32 k-points, bands at 7 k-points): 84 s on 32 vCPUs (Intel Xeon)."]}}